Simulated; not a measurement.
{"formula": "VSbO4", "space_group": "P2_1/c", "property": "phonon spectrum", "method": {"name": "harmonic phonons by finite displacements in r²SCAN", "program": "The DFT code for the forces and phonopy 4.13 for the interpolation, with our own scripts for the force constants and sums", "known_error": "In our tests of r²SCAN on magnetic insulators, mostly with a U, the highest optical frequency at Γ, without any longitudinal shift, was typically 1% from the measured one and at worst 35% (17 crystals), and the entropy, which lacks the spins' part, up to 22% too low (4)."}, "notes": ["The force constants are from frozen waves at 8 distinct wavevectors, on a superlattice that is at least 9 Å across.", "The LO–TO splitting is from Born charges and ε∞ found by perturbation theory with PBEsol+U, on the crystal as relaxed in PBEsol+U, with a U of 2.4 eV on V, so the longitudinal modes and the highest frequency are less sure than the rest.", "The optical frequencies at Γ are without the shift of the longitudinal modes.", "On a superlattice under 10 Å across the displacements may be off by 5% or more, since it has few of the long waves on which they rest.", "The sums over the modes are given whether or not the crystal survives to each temperature, and leave out anharmonicity, thermal expansion and the spins' part.", "An instability between the calculated wavevectors could be missed, as could a weak one to a uniform strain.", "The Debye temperature is that of a Debye spectrum with the same mean frequency, and can lie far from the usual one, which rests on the sound waves.", "The dispersion's lines are in the reciprocal axes of the conventional cell, and run from Γ up to the wave that doubles the primitive cell. A point with * is interpolated, which is least sure for the lowest branches, and can make a real mode imaginary. At ζ = 0 the longitudinal modes have their shift for that direction. On a superlattice under 10 Å across, a low mode with * can be off by half or more, as one was in our test of HfVGe.", "Wavevectors q are in the reciprocal axes of the conventional cell.", "The values leave out spin–orbit coupling.", "The remaining notes are on the crystal's structure and ground state.", "r²SCAN can choose the wrong magnetic order, or give one to a crystal that really has none."], "caution": "The crystal's structure or ground state is in some doubt; see the notes after the results.", "structure": {"cell": {"a": 5.547, "b": 4.618, "c": 5.573, "beta": 112.17}, "sites": [["V", "2a", 0, 0, 0], ["Sb", "2d", 0.5, 0, 0.5], ["O", "4e", 0.1576, 0.194, 0.3535], ["O", "4e", 0.3493, 0.6999, 0.6586]], "relaxed_in": "r²SCAN", "starting_structure": "a calculated one from the Alexandria database"}, "values": {"has_imaginary_modes": false, "highest_frequency_cm-1": 769, "optical_frequencies_at_gamma_cm-1": [136, 162, 179, 196, 198, 222, 271, 286, 286, 292, 310, 326, 338, 339, 389, 406, 414, 417, 450, 468, 506, 516, 524, 526, 549, 600, 600, 611, 615, 654, 713, 725, 763], "highest_longitudinal_frequency_at_gamma_cm-1": 766, "frequencies_at_zone_boundary_cm-1": {"q = (1/2, 1/2, 1/2)": [100, 100, 142, 142, 186, 186, 207, 207, 264, 264, 272, 272, 301, 301, 303, 303, 393, 393, 413, 413, 424, 424, 491, 491, 525, 525, 536, 536, 605, 605, 606, 606, 719, 719, 749, 749], "q = (1/2, 0, 0)": [100, 117, 160, 177, 189, 204, 207, 236, 265, 269, 274, 291, 294, 302, 306, 319, 329, 337, 368, 384, 449, 461, 484, 503, 535, 538, 546, 561, 565, 607, 644, 659, 677, 710, 734, 755], "q = (0, 0, 1/2)": [122, 122, 144, 144, 204, 204, 225, 225, 264, 264, 275, 275, 297, 297, 318, 318, 344, 344, 370, 370, 455, 455, 485, 485, 526, 526, 562, 562, 596, 596, 632, 632, 697, 697, 749, 749], "q = (0, 1/2, 1/2)": [130, 130, 183, 183, 189, 189, 229, 229, 250, 250, 283, 283, 284, 284, 334, 334, 335, 335, 362, 362, 473, 473, 490, 490, 528, 528, 533, 533, 577, 577, 625, 625, 729, 729, 739, 739], "q = (1/2, 0, 1/2)": [136, 136, 174, 174, 193, 193, 220, 220, 243, 243, 283, 283, 299, 299, 330, 330, 368, 368, 391, 391, 430, 430, 475, 475, 533, 533, 548, 548, 571, 571, 636, 636, 706, 706, 761, 761], "q = (0, 1/2, 0)": [137, 137, 149, 149, 179, 179, 233, 233, 246, 246, 275, 275, 285, 285, 310, 310, 381, 381, 401, 401, 438, 438, 484, 484, 514, 514, 542, 542, 558, 558, 639, 639, 711, 711, 767, 767], "q = (1/2, 1/2, 0)": [142, 142, 167, 167, 191, 191, 231, 231, 251, 251, 277, 277, 295, 295, 327, 327, 331, 331, 371, 371, 466, 466, 488, 488, 517, 517, 539, 539, 581, 581, 636, 636, 704, 704, 753, 753]}, "dispersion_cm-1": {"(ζ, 0, 0)": {"ζ = 0": [0, 0, 0, 136, 161, 181, 196, 204, 222, 271, 286, 291, 292, 312, 326, 338, 349, 389, 406, 414, 417, 450, 488, 506, 524, 526, 549, 573, 599, 600, 615, 654, 685, 715, 725, 763], "ζ = 1/4*": [66, 75, 129, 161, 174, 178, 194, 216, 241, 265, 275, 296, 297, 312, 319, 337, 342, 369, 376, 401, 430, 460, 477, 516, 531, 535, 535, 568, 582, 606, 630, 656, 682, 713, 729, 759], "ζ = 1/2": [100, 117, 160, 177, 189, 204, 207, 236, 265, 269, 274, 291, 294, 302, 306, 319, 329, 337, 368, 384, 449, 461, 484, 503, 535, 538, 546, 561, 565, 607, 644, 659, 677, 710, 734, 755]}, "(0, ζ, 0)": {"ζ = 0": [0, 0, 0, 136, 162, 179, 197, 198, 222, 286, 286, 289, 292, 310, 328, 339, 389, 401, 406, 414, 417, 450, 468, 516, 517, 524, 526, 557, 599, 611, 615, 654, 680, 713, 763, 766], "ζ = 1/4*": [75, 102, 118, 155, 170, 171, 189, 217, 227, 278, 285, 288, 290, 305, 316, 320, 383, 397, 398, 409, 427, 447, 471, 504, 515, 521, 530, 552, 569, 590, 627, 648, 693, 716, 764, 768], "ζ = 1/2": [137, 137, 149, 149, 179, 179, 233, 233, 246, 246, 275, 275, 285, 285, 310, 310, 381, 381, 401, 401, 438, 438, 484, 484, 514, 514, 542, 542, 558, 558, 639, 639, 711, 711, 767, 767]}, "(0, 0, ζ)": {"ζ = 0": [0, 0, 0, 136, 161, 181, 196, 198, 222, 271, 286, 292, 293, 317, 326, 338, 346, 389, 406, 414, 417, 450, 506, 514, 524, 526, 549, 577, 599, 600, 615, 646, 654, 725, 739, 763], "ζ = 1/4*": [68, 77, 127, 156, 162, 181, 208, 210, 241, 256, 279, 291, 310, 317, 325, 327, 337, 359, 393, 396, 430, 456, 497, 501, 525, 527, 553, 572, 594, 605, 614, 645, 669, 717, 741, 759], "ζ = 1/2": [122, 122, 144, 144, 204, 204, 225, 225, 264, 264, 275, 275, 297, 297, 318, 318, 344, 344, 370, 370, 455, 455, 485, 485, 526, 526, 562, 562, 596, 596, 632, 632, 697, 697, 749, 749]}}, "density_of_states": {"bin_width_cm-1": 40, "percent_of_modes": [0, 1, 2, 5, 9, 7, 7, 11, 6, 7, 2, 5, 6, 9, 5, 5, 2, 4, 5, 1]}, "mean_frequency_cm-1": 403, "mean_frequency_by_element_cm-1": {"V": 297, "Sb": 240, "O": 470}, "debye_temperature_of_the_mean_frequency_K": 773, "widest_gap_cm-1": 0, "zero_point_energy_meV_per_atom": 75.0, "vibrational_free_energy_meV_per_atom": {"50 K": 75, "100 K": 74, "200 K": 68, "298 K": 55, "600 K": -18, "1000 K": -169}, "vibrational_entropy_J_per_K_mol_atoms": {"50 K": 0.5, "100 K": 2.7, "200 K": 9.2, "298 K": 15.5, "600 K": 30.1, "1000 K": 42.1}, "isochoric_heat_capacity_J_per_K_mol_atoms": {"50 K": 1.4, "100 K": 5.7, "200 K": 13.5, "298 K": 18.1, "600 K": 22.8, "1000 K": 24.1}, "isochoric_specific_heat_at_298_K_J_per_g_K": 0.458, "mean_on_site_force_constant_N_per_m": {"V": 305, "Sb": 546, "O": 237}, "rms_displacement_along_one_axis_at_298_K_Å": {"V": 0.056, "Sb": 0.049, "O": 0.07}, "rms_displacement_along_one_axis_at_0_K_Å": {"V": 0.036, "Sb": 0.027, "O": 0.052}, "rms_displacement_by_axis_at_298_K_Å": {"V": {"a": 0.055, "b": 0.059, "c": 0.057}, "Sb": {"a": 0.05, "b": 0.05, "c": 0.048}, "O": {"a": 0.07, "b": 0.074, "c": 0.07}}}, "ground_state": {"method": "r²SCAN", "program": "dft", "energy_above_hull_meV_per_atom": 0, "magnetic_order": "antiferromagnetic"}, "notes_on_the_results": {"notes": ["The zone's boundary is listed only where a wave doubles the cell. The softest mode there has 68% of its kinetic energy on Sb, 19% on V and 13% on O. Sb moves furthest.", "The spectrum has no gap wider than 6 cm⁻¹.", "The forces are those of its calculated antiferromagnetic order at 0 K.", "The remaining notes are on the crystal's structure and ground state.", "Without a U, the gap in r²SCAN of a compound with moments on an open d shell can be several times too narrow."]}, "run_times": {"this_property": ["r²SCAN single point, 92 runs (spin-polarised): from 32 s (24 atoms, 240 k-points) to 8.1 min (48 atoms, 120 k-points) on 16 vCPUs, summing to 4.9 h.", "PBEsol+U single point, 4 runs (24 atoms, spin-polarised): from 10 s (24 k-points, light settings) to 26 s (32 k-points) on 4 vCPUs (Intel Xeon), summing to 71 s.", "PBEsol+U single point (24 atoms, 144 k-points, spin-polarised): 9 s on 16 vCPUs (AMD EPYC).", "PBEsol+U search for the lowest filling of the orbitals, 2 runs (24 atoms, 12 k-points, spin-polarised, light settings): 10 s to 2.0 min each on 4 vCPUs (Intel Xeon).", "PBEsol+U relaxation (24 atoms, 32 k-points, spin-polarised, 5 steps): 17 s on 16 vCPUs (Intel Xeon).", "PBEsol+U single point with band energies, 2 runs (24 atoms, 144 k-points, spin-polarised): 30 s (bands at 16 k-points) and 42 s (bands at 103 k-points) on 16 vCPUs (Intel Xeon).", "PBEsol+U DFPT permittivity and Born charges with their ground state (24 atoms, 105 k-points, further k-points of its own for the field's response, spin-polarised): 90 s on 16 vCPUs (Intel Xeon).", "phonopy, phonon spectrum and thermal properties from given force constants (12 atoms): 4 s on 4 vCPUs (AMD EPYC).", "phonopy, phonon density of states from given force constants (12 atoms): 4 s on 4 vCPUs (AMD EPYC).", "phonopy, phonon dispersion from given force constants (12 atoms): 2 s on 4 vCPUs (AMD EPYC).", "Together these used 79 vCPU-hours."]}}